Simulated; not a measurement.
{"formula": "KGaSnS4", "space_group": "P-1", "property": "Bader charges", "method": {"name": "r²SCAN+rVV10, with Bader's analysis of the density", "program": "our DFT code", "known_error": "In our tests on over 100 crystals, our DFT code's and VASP's mean charges of an element differed by 0.01 e in the median, and by about 0.3 e at most, in perchlorates, where our DFT code's match a calculation with all the electrons."}, "notes": ["Sites are numbered by element in the order of the structure's list, and are given only where an element's atoms differ by 0.05 e or more.", "A Bader charge is not an oxidation state: in a salt it's usually smaller, and in an alloy it also counts how the atoms share the space.", "Our own script averages the atoms' charges, and gives any maximum of the density on a bond between two like atoms of a non-metal or metalloid to those atoms.", "The values leave out spin–orbit coupling.", "The remaining notes are on the crystal's structure and ground state.", "The gap in r²SCAN+rVV10 is typically 20 to 30% too narrow, by our tests."], "structure": {"cell": {"a": 7.075, "b": 7.9, "c": 14.989, "alpha": 84.35, "beta": 88.48, "gamma": 65.06}, "sites": [["K", "2i", 0.0792, 0.2853, 0.1424], ["K", "2i", 0.3378, 0.3207, 0.4835], ["Ga", "2i", 0.0085, 0.7345, 0.2372], ["Ga", "2i", 0.485, 0.2473, 0.7354], ["Sn", "2i", 0.0719, 0.996, 0.3914], ["Sn", "2i", 0.3596, 0.6724, 0.0604], ["S", "2i", 0.0011, 0.7363, 0.083], ["S", "2i", 0.1064, 0.752, 0.5108], ["S", "2i", 0.1451, 0.958, 0.7338], ["S", "2i", 0.152, 0.4372, 0.6969], ["S", "2i", 0.3348, 0.5781, 0.2973], ["S", "2i", 0.3979, 0.0049, 0.3532], ["S", "2i", 0.4243, 0.6609, 0.9004], ["S", "2i", 0.4682, 0.8865, 0.1203]], "relaxed_in": "r²SCAN+rVV10", "starting_structure": "a calculated one from the Open Quantum Materials Database"}, "values": {"mean_charges_e": {"K": 0.86, "Ga": 1.3, "Sn": 1.59, "S": -0.94}, "charges_of_unlike_sites_e": {"S1": -0.94, "S2": -0.95, "S3": -0.86, "S4": -1.0, "S5": -1.01, "S6": -0.97, "S7": -0.88, "S8": -0.89}, "mean_basin_volumes_Å3": {"K": 23.0, "Ga": 12.1, "Sn": 17.9, "S": 34.0}}, "ground_state": {"method": "r²SCAN+rVV10", "program": "our DFT code", "energy_above_hull_meV_per_atom": 31, "magnetic_order": "none"}, "run_times": {"this_property": ["Our DFT code, r²SCAN+rVV10 single point with Bader charges (28 atoms, 60 k-points): 48 s on 16 vCPUs (Intel Xeon)."]}}